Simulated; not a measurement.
{"material": "GaN with La on 16.7% of the cation sites, as a (0001) film at 0% biaxial strain", "wanted": "its permittivity, stiffness and piezoelectric constants", "series": ["GaN with 8 X on cation sites, in a cell of 48 formula units, as a film at 0% strain: the element X changes", "Wurtzites with 8 La on cation sites, in a cell of 48 formula units, as a film at 0% strain: the host changes", "GaN with n La on cation sites, in a cell of 48 formula units, as a film at 0% strain: the number n changes", "GaN with 8 La on cation sites, in a cell of 48 formula units, as a film: the strain changes"], "method": "Plane-wave PAW DFT in our DFT code, at 0 K, in a neutral periodic cell of 48 formula units, Ga40La8N48, with a smooth cutoff centred at 570 eV (510 in HSE06). Structures were searched with the learned potential PET-MAD, and relaxed on the forces of r²SCAN+rVV10. The cations are in one fixed quasi-random arrangement. The film is a bulk cell with no surfaces, whose plane is held at this strain from the same composition's stress-free wurtzite phase (positive is tensile). Its height is free. Values in r²SCAN, PBEsol and LDA are each relaxed again in that functional, on its own lattice. Gaps are between the last filled and the first empty level on four k-points that include Γ, after a search for lower electronic states, and HSE06's are on the r²SCAN+rVV10 structures. Optical permittivities and Born charges are by perturbation theory, on k-points that our DFT code refines. The ions' harmonic response, the stiffness and the Berry phases are by finite differences on a shifted 2×2×2 k-mesh.", "definitions": "Permittivities are relative and at fixed strain, stiffnesses are at fixed field, and piezoelectric constants are the proper ones. All are those of one domain, with no part from moving walls, hopping defects or a change of phase. Axis 3 is c, from a cation to the anion that it bonds along c, and the tensors are averaged about it. d33f = e33/C33 and e31f = e31 − e33·C13/C33 are a clamped film's, kt² = e33²/(e33² + ε₀·ε33·C33), and the sound speed is the longitudinal one at open circuit. Stiffnesses are the slopes of the stress in the strained state, and C13 is that of σ3. The effective polar frequency is that at which one vibration with all the Born charges' strength would give the ions' part of the permittivity. The shifts are means along axis 3, for a field or a strain along it, and linearity is tested only there. Coordinations are Hoppe's effective ones.", "known_errors": ["Mean errors of r²SCAN+rVV10 against measurements at room temperature, with marks that were set beforehand: undoped wurtzites' stiffness, 5% on 15 values (mark 10%); undoped wurtzites' piezoelectric constants, 17% on 6 values (mark 20%); undoped wurtzites' static permittivity, 8% on 5 values (mark 15%); d33 in wurtzite alloys other than AlScN, 57% on 4 values (mark 30%), which misses; their gain in d33, 37% on 6 changes with doping (mark 50%); wurtzites' optical permittivity, 12% on 11 values (mark 10%) and 37% on 5 changes with doping (mark 50%), which misses.", "For GaN alone, the sizes were off by these amounts: static permittivity +0 to +1% (2 values); stiffness −2 to +5% (5 values); optical permittivity +1% (1 value).", "Most alloys' measured values are films' or resonators', and laboratories differ by up to about half, so that error may not all be the method's. Strained films, GaN's piezoelectric constants and hosts other than AlN, GaN and ZnO weren't checked against measurements.", "Against denser k-meshes, in three alloys, the semilocal permittivities, stiffnesses and e33 moved by 0.2% at most, and the shears' e by under 2%.", "In 8 polar cells VASP, along our DFT code's patterns of shifts, differed on average by 12.6% in the ions' part of ε33, 1.2% in e33 and 0.3% in C33.", "In 12 nitride alloys, the standard deviation between two or three quasi-random arrangements was 0 to 8% in e33, 1 to 12% in d33f and 0 to 5% in ε33."], "phases": {"wurtzite": {"static_permittivity_33": {"r²SCAN+rVV10": 14.41, "r²SCAN": 14.58, "PBEsol": 15.4, "LDA": 14.87}, "static_permittivity_11": {"r²SCAN+rVV10": 12.75, "r²SCAN": 12.82, "PBEsol": 13.45, "LDA": 13.08}, "optical_permittivity_33": {"r²SCAN+rVV10": 6.29, "r²SCAN": 6.27, "PBEsol": 6.91, "LDA": 6.74}, "optical_permittivity_11": {"r²SCAN+rVV10": 6.21, "r²SCAN": 6.19, "PBEsol": 6.81, "LDA": 6.66}, "e33_C_per_m2": {"r²SCAN+rVV10": 0.92, "r²SCAN": 0.85, "PBEsol": 0.97, "LDA": 1.04}, "e31_C_per_m2": {"r²SCAN+rVV10": -0.52, "r²SCAN": -0.49, "PBEsol": -0.55, "LDA": -0.58}, "e15_C_per_m2": {"r²SCAN+rVV10": -0.47, "r²SCAN": -0.43, "PBEsol": -0.45, "LDA": -0.49}, "d33f_pm_per_V": {"r²SCAN+rVV10": 3.17, "r²SCAN": 2.98, "PBEsol": 3.61, "LDA": 3.61}, "e31f_C_per_m2": {"r²SCAN+rVV10": -0.85, "r²SCAN": -0.79, "PBEsol": -0.91, "LDA": -0.97}, "thickness_coupling_kt2_percent": {"r²SCAN+rVV10": 2.2, "r²SCAN": 1.9, "PBEsol": 2.5, "LDA": 2.8}, "C33_GPa": {"r²SCAN+rVV10": 289, "r²SCAN": 285, "PBEsol": 269, "LDA": 287}, "C11_GPa": {"r²SCAN+rVV10": 262, "r²SCAN": 260, "PBEsol": 248, "LDA": 264}, "C12_GPa": {"r²SCAN+rVV10": 128, "r²SCAN": 123, "PBEsol": 121, "LDA": 131}, "C13_GPa": {"r²SCAN+rVV10": 104, "r²SCAN": 100, "PBEsol": 100, "LDA": 108}, "C44_GPa": {"r²SCAN+rVV10": 66, "r²SCAN": 67, "PBEsol": 62, "LDA": 65}, "sound_speed_along_c_km_per_s": {"r²SCAN+rVV10": 6.87, "r²SCAN": 6.84, "PBEsol": 6.65, "LDA": 6.79}, "gap_eV": {"r²SCAN+rVV10": 1.66, "r²SCAN": 1.66, "PBEsol": 1.24, "LDA": 1.38, "HSE06": 2.53}, "lattice_constants_A": {"r²SCAN+rVV10": [3.313, 5.331], "r²SCAN": [3.322, 5.344], "PBEsol": [3.316, 5.328], "LDA": [3.285, 5.282]}, "what_explains_them_in_r²SCAN+rVV10": {"c_over_a": 1.609, "mean_u": 0.3801, "least_and_most_buckling_of_a_column_A": [0.17, 0.78], "volume_per_cation_site_A3": 25.33, "density_g_per_cm3": 6.244, "by_element": {"Ga": {"coordination": 3.9, "bond_A": 1.965, "bader_charge_e": 1.63, "born_charge_11_33_e": [2.69, 2.79], "shift_against_N_pm_per_MV_per_cm": 0.31, "shift_against_N_pm_per_percent_of_strain": 0.65}, "La": {"coordination": 4.0, "bond_A": 2.347, "bader_charge_e": 1.85, "born_charge_11_33_e": [3.88, 4.08], "shift_against_N_pm_per_MV_per_cm": 0.63, "shift_against_N_pm_per_percent_of_strain": 2.4}, "N": {"coordination": 3.5, "bond_A": 1.978, "bader_charge_e": -1.66, "born_charge_11_33_e": [-2.89, -3.0]}}, "mean_stress_in_the_plane_GPa": 0.0, "effective_polar_frequency_11_33_per_cm": [458, 427], "ions'_part_of_the_permittivity_33": {"linear": 8.12, "between fields of ±1 MV/cm": 8.12}, "with_the_ions_clamped": {"e33_C_per_m2": -0.98, "C33_GPa": 371}, "ions'_part_of_e33_C_per_m2": {"linear": 1.89, "between strains of ±0.5%": 1.89}}}}, "changes": {"from": "GaN with La on 16.7% of the cation sites, stress-free", "the wurtzite phase's static permittivity along c": {"r²SCAN+rVV10": 0.0, "r²SCAN": 0.0, "PBEsol": 0.0, "LDA": 0.0, "methods_agree_on_the_sign": "too close to tell"}, "the wurtzite phase's e33, in C/m²": {"r²SCAN+rVV10": 0.01, "r²SCAN": 0.0, "PBEsol": 0.0, "LDA": 0.01, "methods_agree_on_the_sign": "too close to tell"}, "the wurtzite phase's d33 with its plane clamped, in pm/V": {"r²SCAN+rVV10": 0.0, "r²SCAN": 0.0, "PBEsol": 0.01, "LDA": 0.01, "methods_agree_on_the_sign": "too close to tell"}, "the wurtzite phase's thickness coupling kt², in %": {"r²SCAN+rVV10": 0.0, "r²SCAN": 0.0, "PBEsol": 0.0, "LDA": 0.0, "methods_agree_on_the_sign": "too close to tell"}, "the wurtzite phase's C33, in GPa": {"r²SCAN+rVV10": 1, "r²SCAN": 0, "PBEsol": 0, "LDA": 0, "methods_agree_on_the_sign": "too close to tell"}}, "r²SCAN+rVV10_structure_of_the_wurtzite_phase": {"cell_A": [[9.939, 0.0, 0.0], [0.0, 11.476, 0.0], [0.0, 0.0, 10.661]], "fractional_positions": {"Ga": "0.0026 0.0003 0.9980; 0.1596 0.2465 0.9954; 0.9945 0.1604 0.2437; 0.1618 0.4060 0.2416; 0.9910 0.9999 0.4987; 0.1497 0.2514 0.4939; 0.9951 0.1663 0.7474; 0.1625 0.4067 0.7533; 0.0109 0.5054 0.9944; 0.1576 0.7556 0.0039; 0.0049 0.6775 0.2477; 0.1558 0.9276 0.2455; 0.9934 0.5007 0.5093; 0.1500 0.7608 0.5029; 0.9945 0.6688 0.7498; 0.1519 0.9222 0.7560; 0.3262 0.9989 0.9999; 0.4970 0.2528 0.0067; 0.3262 0.1771 0.2419; 0.5106 0.3970 0.2457; 0.5079 0.2437 0.4889; 0.3256 0.1558 0.7524; 0.3281 0.4887 0.0164; 0.4950 0.7523 0.9978; 0.5027 0.9291 0.2539; 0.5120 0.7557 0.5164; 0.5001 0.9204 0.7521; 0.8311 0.2541 0.9881; 0.6715 0.1580 0.2561; 0.6771 0.9950 0.4998; 0.8328 0.2491 0.5082; 0.6677 0.1594 0.7379; 0.8440 0.4213 0.7532; 0.6649 0.5015 0.0012; 0.8476 0.7508 0.9945; 0.8437 0.9198 0.2562; 0.6786 0.5008 0.5162; 0.8357 0.7481 0.5104; 0.6791 0.6747 0.7557; 0.8431 0.9143 0.7452", "La": "0.3323 0.0089 0.4936; 0.5154 0.3908 0.7547; 0.3249 0.6715 0.2433; 0.3282 0.4854 0.4775; 0.3241 0.6737 0.7519; 0.6701 0.0055 0.9971; 0.8505 0.4098 0.2529; 0.6696 0.6795 0.2527", "N": "0.9966 0.0046 0.1831; 0.1533 0.2452 0.1795; 0.9909 0.1625 0.4341; 0.1192 0.4030 0.4206; 0.9965 0.0070 0.6842; 0.1608 0.2430 0.6849; 0.9957 0.1648 0.9325; 0.1660 0.4102 0.9395; 0.0368 0.5231 0.1738; 0.1451 0.7743 0.1815; 0.9954 0.6629 0.4371; 0.1370 0.9133 0.4261; 0.0075 0.5018 0.6948; 0.1308 0.7697 0.6829; 0.0061 0.6656 0.9326; 0.1637 0.9188 0.9419; 0.3293 0.0088 0.1965; 0.5060 0.2335 0.1884; 0.3266 0.2090 0.4206; 0.5406 0.4025 0.4351; 0.3232 0.9912 0.7110; 0.4919 0.2014 0.6642; 0.3313 0.1679 0.9405; 0.4942 0.4185 0.9673; 0.3368 0.4631 0.2030; 0.4959 0.7848 0.1716; 0.3313 0.6954 0.4797; 0.5270 0.9069 0.4354; 0.3195 0.4793 0.6920; 0.5275 0.7637 0.6958; 0.3259 0.6587 0.9841; 0.4741 0.9076 0.9309; 0.6742 0.9967 0.2147; 0.8278 0.2215 0.1698; 0.6749 0.1606 0.4411; 0.8341 0.4148 0.4716; 0.6746 0.9956 0.6940; 0.8313 0.2520 0.6922; 0.6583 0.2011 0.9160; 0.8400 0.4224 0.9443; 0.6526 0.4899 0.1792; 0.8592 0.7667 0.1761; 0.6699 0.6631 0.4702; 0.8359 0.9099 0.4430; 0.6920 0.5147 0.6991; 0.8381 0.7525 0.6926; 0.6698 0.6708 0.9465; 0.8602 0.9063 0.9258"}}, "run_times": ["one phase's search with PET-MAD, and its r²SCAN+rVV10 relaxations in our DFT code (96 atoms): 172 s on 4 vCPUs (AMD EPYC).", "one phase's search with PET-MAD, and its r²SCAN+rVV10 relaxations in our DFT code (96 atoms): 126 s on 8 vCPUs (AMD EPYC).", "one phase's r²SCAN+rVV10 relaxations in our DFT code as a clamped film, with starts and steps from PET-MAD (96 atoms): 151 s on 8 vCPUs (AMD EPYC).", "r²SCAN+rVV10 relaxations and responses to fields and strains, for 1 phase, in our DFT code (96 atoms): 149 s on one H200.", "the phases relaxed again in r²SCAN, in our DFT code, with steps from PET-MAD (96 atoms): 98 s on 8 vCPUs (AMD EPYC).", "r²SCAN relaxations and responses to fields and strains, for 1 phase, in our DFT code (96 atoms): 90 s on one H200.", "the phases relaxed again in PBEsol, in our DFT code, with steps from PET-MAD (96 atoms): 114 s on 8 vCPUs (AMD EPYC).", "PBEsol relaxations and responses to fields and strains, for 1 phase, in our DFT code (96 atoms): 77 s on one H200.", "the phases relaxed again in LDA, in our DFT code, with steps from PET-MAD (96 atoms): 115 s on 8 vCPUs (AMD EPYC).", "LDA relaxations and responses to fields and strains, for 1 phase, in our DFT code (96 atoms): 73 s on one H200.", "HSE06 single points in our DFT code, with a search for lower electronic states (96 atoms): 12 s on one H200."]}